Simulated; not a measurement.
{"formula": "LiNi2P3O10", "space_group": "P2_1/m", "property": "magnetic ordering temperature, exchange couplings and magnons", "method": {"name": "r²SCAN+U (U = 2.4 eV on Ni) fit to collinear orders' energies, with a classical Monte Carlo", "program": "The DFT code and UppASD 6.0.2", "known_error": "On oxides and fluorides with a U it was mostly too low, and came within a quarter of the measured ordering temperature for 7 of 9 in our first test but only 1 of 11 in a second, where it gave 0.1 to 2 times the measured one, and it was far too high for a ferromagnetic iodide."}, "notes": ["These values belong to the calculated collinear order, which may well not be the real one, and another order would have others.", "The couplings are from the energies of collinear orders, with the relaxed crystal held. 22 runs were made, in cells of up to 64 atoms. The k-meshes have 16 to 45 points.", "The model leaves out anisotropy, which can hold a collinear order against a small gain.", "The Curie–Weiss temperature is much rougher than an ordering temperature, and can have the wrong sign where couplings compete.", "A coupling's neighbours are the number of such pairs that an atom of its first site has, on average.", "With the same couplings, quantum spins S would have mean-field and Curie–Weiss temperatures (S + 1)/S times as large as these classical ones.", "With a U the couplings and magnons may still be too strong. Classical spins order too low, which can hide that in the temperature.", "The remaining notes are on the crystal's structure and ground state.", "In our tests on oxides of divalent Mn or Ni, the gap in r²SCAN with a U was mostly too narrow, by up to 1.8 eV.", "r²SCAN+U can choose the wrong magnetic order, or give one to a crystal that really has none."], "caution": "Some of these results are doubtful; see the notes after them.", "values": {"neel_temperature_K": null, "mean_field_temperature_K": null, "curie_weiss_temperature_K": 0.39, "model_keeps_the_order": false, "magnon_bandwidth_meV": null, "mean_spins_with_what_they_induce_μB": {"Ni": 2.0}, "chief_couplings": [{"pair": "Ni–Ni", "distance_Å": 3.02, "neighbours": 1, "spins": "opposed", "J_meV": 1.22}, {"pair": "Ni–Ni", "distance_Å": 3.2, "neighbours": 1, "spins": "parallel", "J_meV": 0.58}, {"pair": "Ni–Ni", "distance_Å": 4.95, "neighbours": 1, "spins": "parallel", "J_meV": 0.09}, {"pair": "Ni–Ni", "distance_Å": 5.14, "neighbours": 2, "spins": "opposed", "J_meV": 0.01}, {"pair": "Ni–Ni", "distance_Å": 5.34, "neighbours": 1, "spins": "opposed", "J_meV": -1.08}, {"pair": "Ni–Ni", "distance_Å": 5.49, "neighbours": 2, "spins": "opposed", "J_meV": -0.27}, {"pair": "Ni–Ni", "distance_Å": 6.08, "neighbours": 1, "spins": "parallel", "J_meV": 0.03}, {"pair": "Ni–Ni", "distance_Å": 6.38, "neighbours": 2, "spins": "opposed", "J_meV": -0.1}, {"pair": "Ni–Ni", "distance_Å": 7.3, "neighbours": 1, "spins": "parallel", "J_meV": -0.02}]}, "structure": {"cell": {"a": 4.588, "b": 8.366, "c": 8.923, "beta": 98.01}, "sites": [["Li", "2a", 0, 0, 0], ["Ni", "4f", 0.0357, 0.0694, 0.3366], ["P", "2e", 0.3322, 0.25, 0.8214], ["P", "2e", 0.4632, 0.25, 0.146], ["P", "2e", 0.6016, 0.25, 0.5347], ["O", "2e", 0.2931, 0.25, 0.4458], ["O", "2e", 0.5538, 0.25, 0.9758], ["O", "2e", 0.5681, 0.25, 0.7104], ["O", "2e", 0.7677, 0.25, 0.2398], ["O", "4f", 0.1593, 0.0977, 0.8123], ["O", "4f", 0.2292, 0.5969, 0.4869], ["O", "4f", 0.2886, 0.0982, 0.1602]], "relaxed_in": "r²SCAN+U (U = 2.4 eV on Ni)", "starting_structure": "a measured one from the Crystallography Open Database"}, "ground_state": {"method": "r²SCAN+U", "program": "dft", "energy_above_hull_meV_per_atom": 0, "magnetic_order": "antiferromagnetic"}, "notes_on_the_results": {"notes": ["They are fitted to E = −Σ J e·e over pairs of unit vectors, so a positive J favours parallel spins. There are 12 couplings, out to 7.3 Å, which take in those of longer bonds. Of the couplings, 3 are too small to tell from none, and taken as none. The fit has no separate term for one bond within that reach. The fit misses the energies by 0.01 meV per spin, where those energies span 1.9 meV per spin. One of the orders lies 0.79 meV per spin below the calculated order.", "All of one atom's couplings add up to: Ni +1.27 meV. In such a sum each counts as positive where it favours this order. In the model, parallel spins lie 0.58 meV per spin above this order, with the structure held.", "Cooled in UppASD, the model ends in a spiral or canted state, 0.82 meV per spin below this order. That gain is 56.5% of the cooled state's energy. In that state the Ni–Ni pairs at 3.02 Å that are opposed in this order have a mean cosine of +1.00, and the Ni–Ni pairs at 3.20 Å that are parallel in this order have a mean cosine of +0.22.", "In a classical Monte Carlo (UppASD) the cooled state orders at 4.3 K, against 11 K in mean field. Since that state isn't the collinear order that was calculated, neither of its temperatures is given as a value. In one direction its order has next to no stiffness, since its layers or chains are hardly coupled or since couplings cancel, and a lone layer or chain of such spins never quite orders. So the Monte Carlo's figure is only an estimate: the temperature at which the order spreads across the finite sample that was simulated, or across one of its layers. Whether and where the real crystal orders would depend on its anisotropy and on quantum fluctuations, which are left out."]}, "run_times": {"this_property": ["r²SCAN+U single point, 22 runs (spin-polarised): from 11 s (32 atoms, 45 k-points) to 35 s (64 atoms, 16 k-points) on 16 vCPUs (AMD EPYC), summing to 8.8 min.", "UppASD, classical Heisenberg Monte Carlo temperature scan with the model's ground state (4 spins and 24 couplings per cell, supercells of some thousands of spins): 43 s on 16 vCPUs (AMD EPYC).", "Together these used 2.6 vCPU-hours."]}}